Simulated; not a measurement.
{"formula": "Rb3PdBr6", "space_group": "P2_1/c", "property": "orbital make-up of the electronic states", "method": {"name": "r²SCAN+rVV10, with Löwdin's projections of the states", "program": "our DFT code", "known_error": "In our tests on 61 crystals, our DFT code and VASP agreed within 0.05 eV on a centre and 1 point on a share nine times in ten, but another choice of orbitals often changes a share by 10 to 60% of itself, and typically moves a centre by 0.1 eV, or by 0.3 for an early metal's d and 0.7 for a metal's p."}, "notes": ["Our DFT code projects the states on free atoms' orbitals, made orthogonal by Löwdin's method, and our own script averages over energy, so counts and shares are approximate.", "A shell's centre is the mean energy of the middle 80% of its filled states, over all its element's atoms, and its marks are the means around their 10% and 90% points. Its count includes its share of the bonds, so a formally empty shell has one too.", "Energies are from the valence-band top, and states are counted down to −12 eV, or −17 for Rb 4p and Br 4p. A shell may have gaps between its marks, so its centre is a mean and needn't be a level. Weight in a distant band can pull a mark far out, and the centre too.", "The shares of the highest filled and the lowest empty state are means over any states that are degenerate with them. Those within 0.3 eV can differ, since a flatter band nearby can outweigh that state.", "The rest of the states lies in shells that aren't named, such as most elements' outer s, or in no orbital, as between the atoms. Most metals' empty p shells aren't projected on, so their neighbours' counts and shares take in part of that weight.", "These states are calculated without spin–orbit coupling, which would split Br 4p and Rb 4p.", "The remaining notes are on the crystal's structure and ground state.", "Without a U, the gap in r²SCAN+rVV10 of a compound with moments on an open d shell can be several times too narrow.", "r²SCAN+rVV10 can choose the wrong magnetic order, or give one to a crystal that really has none."], "values": {"filled_shells": {"Rb 4p": {"electrons_per_atom": 6.0, "centre_eV": -9.96, "lower_mark_eV": -10.2, "upper_mark_eV": -9.8}, "Pd 4d": {"electrons_per_atom": 8.6, "centre_eV": -3.14, "lower_mark_eV": -4.6, "upper_mark_eV": -1.1}, "Br 4p": {"electrons_per_atom": 5.5, "centre_eV": -1.91, "lower_mark_eV": -3.8, "upper_mark_eV": -1.0}}, "shares_within_0.3_eV_of_the_valence_band_top_percent": {"Br 4p": 66, "Pd 4d": 29, "the rest": 5}, "shares_within_0.3_eV_of_the_conduction_band_bottom_percent": {"Br 4p": 57, "Pd 4d": 38, "the rest": 5}, "shares_of_the_highest_filled_state_percent": {"Br 4p": 67, "Pd 4d": 29, "the rest": 4}, "shares_of_the_lowest_empty_state_percent": {"Br 4p": 58, "Pd 4d": 34, "the rest": 7}}, "structure": {"cell": {"a": 7.376, "b": 8.53, "c": 13.284, "beta": 123.56}, "sites": [["Rb", "2a", 0, 0, 0], ["Rb", "4e", 0.2169, 0.0946, 0.7589], ["Pd", "2d", 0.5, 0, 0.5], ["Br", "4e", 0.1702, 0.1456, 0.4583], ["Br", "4e", 0.2904, 0.718, 0.442], ["Br", "4e", 0.387, 0.0293, 0.2865]], "relaxed_in": "r²SCAN+rVV10", "starting_structure": "a calculated one from the Alexandria database"}, "ground_state": {"method": "r²SCAN+rVV10", "program": "our DFT code", "energy_above_hull_meV_per_atom": 74, "magnetic_order": "antiferromagnetic"}, "notes_on_the_results": {"notes": ["The highest energy at which Rb 4p holds most of the states is −9.80 eV, and the next band begins 5.00 eV above that.", "The remaining notes are on the crystal's structure and ground state.", "The spins lie 7.4 Å or more apart and hardly couple, so they would be paramagnetic at all but the lowest temperatures."]}, "run_times": {"this_property": ["Our DFT code, r²SCAN+rVV10 single point with density of states (40 atoms, 36 k-points, 175-point k-mesh for the density of states, spin-polarised): 4.8 min on 16 vCPUs (AMD EPYC)."]}}